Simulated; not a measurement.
{"formula": "CdHf2TeO8", "space_group": "Cmmm", "property": "effective masses", "method": {"name": "r²SCAN without spin–orbit coupling or phonons, as the bare bands' conductivity masses, averaged over each edge's carriers at 300 K", "program": "The DFT code and BoltzTraP2 26.3.1", "known_error": "In our tests against HSE06 with spin–orbit coupling, r²SCAN's mean masses were 8% off for the electrons of 12 semiconductors and 13% off for the holes of nine, which were mostly too light."}, "notes": ["A carrier's mass is the harmonic mean over directions.", "The distance to the next band is the least at one k-point, among the states within 0.1 eV of the edge.", "Coordinates of k are in the reciprocal axes of the conventional cell.", "The remaining notes are on the crystal's structure and ground state.", "The gap in r²SCAN is typically 20 to 30% too narrow, by our tests."], "structure": {"cell": {"a": 6.74, "b": 6.799, "c": 6.548}, "sites": [["Cd", "2a", 0, 0, 0], ["Hf", "4l", 0, 0.5, 0.2444], ["Te", "2d", 0, 0, 0.5], ["O", "4i", 0, 0.3177, 0], ["O", "4j", 0, 0.2884, 0.5], ["O", "8o", 0.1962, 0, 0.2887]], "relaxed_in": "r²SCAN", "starting_structure": "a calculated one from the Alexandria database"}, "values": {"electron_mass_mₑ": 0.64, "electron_masses_by_direction_mₑ": {"along a": 0.38, "along b": 0.58, "along c": 2.8}, "electron_density_of_states_mass_mₑ": 1.1, "effective_density_of_conduction_states_at_300_K_per_cm3": 2.8e+19, "conduction_bottom_at": "zone-boundary point k = (0, 1, 0)", "distance_to_the_next_conduction_band_eV": 1.91, "hole_mass_mₑ": 1.1, "hole_masses_by_direction_mₑ": {"along b": 0.55, "along c": 1.0, "along a": 16}, "hole_density_of_states_mass_mₑ": 2.6, "effective_density_of_valence_states_at_300_K_per_cm3": 1.1e+20, "valence_top_at": "near k = (0, 0.5, 0.5)", "distance_to_the_next_valence_band_eV": 0.33}, "ground_state": {"method": "r²SCAN", "program": "dft", "energy_above_hull_meV_per_atom": 34, "magnetic_order": "none"}, "run_times": {"this_property": ["r²SCAN single point with band energies, 2 runs (12 atoms, 72 k-points): 16 s (bands at 49 k-points) and 19 s (bands at 75 k-points) on 4 vCPUs (Intel Xeon).", "r²SCAN single point with band energies, 4 runs (12 atoms, 72 k-points): from 6 s (bands at 258 k-points) to 22 s (bands at 320 k-points) on 16 vCPUs, summing to 52 s.", "BoltzTraP2, band interpolation and Boltzmann transport (12 atoms, 3 bands, 632 irreducible k-points): 23 s on 4 vCPUs (AMD EPYC).", "Together these used 18 vCPU-minutes."]}}